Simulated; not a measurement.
{"formula": "SrPtSb", "space_group": "P-6m2", "property": "surface energy and work function", "of": {"face": "(1 0 -1 0)", "terminations": ["Pt, with Sb at 1.30 Å beneath it as cut", "Sr, with Sb at 1.30 Å beneath it as cut"]}, "method": {"name": "r²SCAN+rVV10 on a slab", "program": "dft", "known_error": "In our r²SCAN tests, work functions were 0.2 eV too low on average and up to 0.7 (37 faces of 16 crystals), and five elements' mean surface energies within 21% of measurement; compounds' are untested."}, "notes": ["The surface stress is rough: in our test on one face of a metal, it went from 0.8 to 1.9 N/m with the mesh and the thickness.", "The cut breaks 19.6 Sr–Pt (3.45 Å), 9.8 Sr–Sb (3.45 Å) and 4.9 Pt–Sb (2.61 Å) bonds per nm², for the two new faces together.", "The slab's two sides differ, so its energy and stress are their means, and any pair of numbers is in the order of the terminations.", "The slab is bare and stoichiometric. A learned potential (PET-OMat) chose its cut and starting positions, from which r²SCAN+rVV10 relaxed it, with its middle held. A reconstruction may have been missed, and no other thickness was tried.", "The values leave out spin–orbit coupling.", "The remaining notes are on the crystal's structure and ground state.", "A real form can lie above another if it is made at high pressure or temperature. DFT can also misrank two forms, as r²SCAN puts rutile above anatase, and hcp Co above bcc."], "structure": {"cell": {"a": 4.514, "c": 4.512}, "sites": [["Sr", "1a", 0, 0, 0], ["Pt", "1d", "1/3", "2/3", 0.5], ["Sb", "1f", "2/3", "1/3", 0.5]], "relaxed_in": "r²SCAN+rVV10", "starting_structure": "a calculated one from the Materials Project", "slab": {"atoms": 24, "thickness_A": 15.6, "surface_cell": {"a": 4.51, "b": 9.02, "gamma": 90.0}}}, "values": {"mean_surface_energy_J_per_m2": 1.14, "work_function_eV": [5.01, 2.23], "mean_tensile_surface_stress_averaged_over_directions_N_per_m": -0.1, "outer_atoms_move_out_from_slab_middle_A": [{"Pt": -0.32}, {"Sr": -0.45}]}, "ground_state": {"method": "r²SCAN+rVV10", "program": "dft", "energy_above_hull_meV_per_atom": 6, "magnetic_order": "none"}, "notes_on_the_results": {"notes": ["Relaxing forms new Pt–Pt bonds of 2.64 Å, and doubles the face's cell.", "Another cut of this face gives 1.22 J/m², as the mean of its two sides.", "The remaining notes are on the crystal's structure and ground state.", "The crystal lies 6 meV per atom above another structure of this formula, one from Alexandria in space group I4_1md."]}, "run_times": {"this_property": ["The learned potential PET-OMat, first guess at the structure, which DFT may not use (3 atoms): 14 s on 4 vCPUs (Intel Xeon).", "The learned potential PET-OMat, screening and relaxations of candidate slabs, 3 runs (at most 112 atoms): from 22 s (1 face) to 1.8 min (12 faces) on 16 vCPUs (Intel Xeon), summing to 2.7 min.", "r²SCAN+rVV10 relaxation in a fixed cell, 5 runs (cell with vacuum): from 15 s (9 atoms, 64 k-points, 5 steps) to 55 s (18 atoms, 40 k-points, 6 steps) on 16 vCPUs (AMD EPYC), summing to 3.4 min.", "r²SCAN+rVV10 single point, 5 runs: from 20 s (6 atoms, 1,260 k-points) to 52 s (24 atoms, 72 k-points, cell with vacuum) on 16 vCPUs (AMD EPYC), summing to 3.4 min.", "r²SCAN+rVV10 single point, 4 runs: from 12 s (3 atoms, 2,160 k-points) to 78 s (3 atoms, 3,168 k-points) on 4 vCPUs (AMD EPYC), summing to 2.9 min.", "Together these used 2.7 vCPU-hours.", "These runs were for 5 cuts of its faces together."]}}